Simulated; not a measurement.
{"formula": "Ni3Cu4Zn", "space_group": "C2/m", "property": "Bader charges", "method": {"name": "r²SCAN, with Bader's analysis of the density", "program": "our DFT code", "known_error": "In our tests on over 100 crystals, our DFT code's and VASP's mean charges of an element differed by 0.01 e in the median, and by about 0.3 e at most, in perchlorates, where our DFT code's match a calculation with all the electrons."}, "notes": ["Sites are numbered by element in the order of the structure's list, and are given only where an element's atoms differ by 0.05 e or more.", "A Bader charge is not an oxidation state: in a salt it's usually smaller, and in an alloy it also counts how the atoms share the space.", "Our own script averages the atoms' charges, and gives any maximum of the density on a bond between two like atoms of a non-metal or metalloid to those atoms.", "Electrons between the atoms, as in an electride, count as an atom's unless the density has a maximum there."], "caution": "The crystal's structure or ground state is in some doubt; see the notes after the results.", "values": {"mean_charges_e": {"Ni": -0.09, "Cu": 0.01, "Zn": 0.23}, "charges_of_unlike_sites_e": {"Ni1": -0.17, "Ni2": -0.05}, "mean_basin_volumes_Å3": {"Ni": 11.4, "Cu": 11.1, "Zn": 11.1}}, "structure": {"cell": {"a": 17.038, "b": 2.536, "c": 4.283, "beta": 104.47}, "sites": [["Ni", "2a", 0, 0, 0], ["Ni", "4i", 0.2499, 0, 0.248], ["Cu", "4i", 0.1273, 0, 0.4676], ["Cu", "4i", 0.3739, 0, 0.029], ["Zn", "2d", 0, 0.5, 0.5]], "relaxed_in": "r²SCAN", "starting_structure": "a calculated one from the Alexandria database"}, "ground_state": {"method": "r²SCAN", "program": "our DFT code", "energy_above_hull_meV_per_atom": 46, "magnetic_order": "antiferromagnetic", "kind_of_order_is_decided_in_this_method": false}, "notes_on_the_results": {"notes": ["The remaining notes are on the crystal's structure and ground state.", "Another structure of this formula, one from Alexandria in space group C2/m too but with its atoms arranged differently, lies 6 meV per atom below the crystal.", "The magnetic order is undecided, since the lowest states are too close to rank with confidence. DFT often gives a metal weak moments that the real one lacks, so this one's may not be real."]}, "run_times": {"this_property": ["Our DFT code, r²SCAN single point with Bader charges (16 atoms, 480 k-points, spin-polarised): 1.9 min on 16 vCPUs (AMD EPYC)."]}}